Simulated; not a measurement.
{"step": "SiHN(CH3)2* → N(CH3)2* + SiH*", "face": "ScSi(010)", "about": "Part of a network of reactions for the thermal atomic layer deposition of ScSi on itself. The slab was cut from the crystal at rev-vdW-DF2's lattice (a = 3.975, b = 9.870, c = 3.658 Å), and is 7.6 Å thick, with its lowest 50% of atoms held and Sc and Si outermost. In rev-vdW-DF2 it had the lowest surface energy of 26 endings of 9 low-index faces that aren't polar, each in its smallest cell, at chemical potentials midway between those of the film's equilibria with its two neighbouring solids. In rev-vdW-DF2's tests of this slab with Cl, CO and an adatom, a finer k-mesh than the energies' moved an energy of adsorption by up to 0.01 eV (0.6%), a wider cell (where the site was the same) by 0.007 eV (0.3%), and more held layers by 0.02 eV (1.1%), where the percentages are of those energies' mean size. Its low work function can bring the program's warning of density in the vacuum, but 7.5 Å more vacuum moved the energies of HN(CH₃)₂, CH₃ and Br by at most 0.001 eV (0.1% of their binding).", "method": "Plane-wave PAW DFT in our DFT code. rev-vdW-DF2 made the structures and vibrations, from starts that learned potentials proposed, and r²SCAN+rVV10, optB88-vdW and RPBE are single points on those structures. optB88-vdW is close kin to rev-vdW-DF2, so their agreement shows little, and RPBE has no dispersion, so it binds large fragments too weakly. A star marks what is adsorbed. Each fragment is alone in its cell on a clean face, where a film that grows is crowded and rough. Energies are electronic, with no zero-point energy unless they say so. The slab is Sc32Si32, with its lowest 32 atoms held, in a cell of 1.16 nm² by 25 Å, with a dipole correction. Its k-mesh is 2×2 shifted for structures and 3×3 for energies, which are extrapolated from a Gaussian smearing of 0.2 eV. Each energy had a search for lower electronic states. rev-vdW-DF2's also tested for a magnet, and the other methods have spin only where it found one. Wavenumbers are with the slab held still, so by the reduced mass the stretch of a bond to one of its atoms is too low, by up to about half where that atom is much the lighter. Reactants and products are each at their lowest found, and apart, from runs that aren't among those timed here. Atoms count as bonded within 1.22 times the sum of their covalent radii plus 0.1 Å, and hollows of different stacking aren't told apart.", "search": "The learned potential PET-MAD began 18 scans and 40 guesses with the bonds half made, and refined the lowest, which it also tried at 24 other places. Another learned potential climbed from 32 copies of the lowest tops. DFT tried 2 of the lowest paths, and a lower one may exist. Moves between sites and conformers are taken to be faster than the step. One calculator jumped between all these structures, which is the likely cause of any warning on its trajectory's energy.", "known_errors": ["Against 15 barriers of small molecules on Ru, Rh, Ir and NiAl, derived from measurements (three are those of functionals that match molecular beams, one of them RPBE), the mean absolute error was 0.41 eV (46% of the mean size) in rev-vdW-DF2, 0.50 (55%) in r²SCAN+rVV10, 0.35 (39%) in optB88-vdW and 0.16 (18%) in RPBE. On average rev-vdW-DF2 put the 7 from the gas 0.56 eV (77%) too low, the 5 splittings on the surface 0.29 eV (31%) too low and the 3 recombinations 0.28 eV (22%) too high. In rev-vdW-DF2, 29 differences between them of over 0.2 eV (0.87 on average) were 58% off, and 86% had the right sign. So rev-vdW-DF2 missed our pass mark (0.2 eV and 25%, with differences under 50% off and 85% right in sign). RPBE met it. Trends between faces are barely tested. No measured case had a halogen, a precursor or a large ligand, or was on Mo or a silicide.", "A random 162 steps were searched again on PET-MAD alone, about three times as hard and from another seed. In rev-vdW-DF2 its top was over 0.1 eV lower (about 14% of a typical barrier) in 24, and that much higher in 11. Only 10 of the lower ones were converged saddles that lead to the products, and those were at most 0.5 eV lower.", "As a test of the program alone, VASP made r²SCAN+rVV10 single points on the same structures for 1099 steps of smaller fragments without spin. Its barriers differed from our DFT code's by a mean 0.004 eV (0.6% of their mean size), and by at most 0.03."], "outcome": "The top is a saddle that was converged on DFT's forces, with a negative curvature along its mode. DFT relaxations from its two sides gave the structures before and after it. Those could stop at 0.05 eV/Å, so either may be a shelf and no true minimum.", "top_above_the_reactants_eV": {"rev-vdW-DF2": 0.34, "r²SCAN+rVV10": 0.37, "optB88-vdW": 0.32, "RPBE": 0.24, "range": "0.13 eV, 41% of their mean size (0.05 eV without RPBE)"}, "reaction_energy_eV": {"rev-vdW-DF2": -0.42, "r²SCAN+rVV10": -0.47, "optB88-vdW": -0.46, "RPBE": -0.59, "range": "0.17 eV, 35% of their mean size (0.05 eV without RPBE)", "signs": "agree"}, "rates": {"about": "By transition-state theory, at kT/h over the highest in free energy of the top and the two sides, with no tunnelling, diffusion or count of equivalent paths. Where two fragments meet, a constant is per site, and is to be multiplied by both coverages. The adsorbate's atoms vibrate harmonically on a rigid slab, with imaginary modes and those under 50 cm⁻¹ raised to that, which understates the entropy of what is loosely bound.", "°C": [200, 300, 400], "forward": {"rev-vdW-DF2_zero_point_change_to_the_top_eV": -0.06, "rev-vdW-DF2_prefactor_over_the_top_at_300_°C_per_s": "1.8e+13", "log10_rate_constant_per_s": {"rev-vdW-DF2": [10.2, 10.8, 11.2], "r²SCAN+rVV10": [9.9, 10.6, 11.0], "optB88-vdW": [10.5, 11.0, 11.4], "RPBE": [11.3, 11.7, 12.0], "range": [1.4, 1.1, 1.0], "range_without_RPBE": [0.6, 0.4, 0.4]}}, "backward": {"rev-vdW-DF2_zero_point_change_to_the_top_eV": 0.02, "rev-vdW-DF2_prefactor_over_the_top_at_300_°C_per_s": "6.3e+12", "log10_rate_constant_per_s": {"rev-vdW-DF2": [4.5, 6.0, 7.0], "r²SCAN+rVV10": [3.7, 5.3, 6.4], "optB88-vdW": [4.3, 5.8, 6.8], "RPBE": [3.8, 5.4, 6.5], "range": [0.8, 0.7, 0.6], "range_without_RPBE": [0.8, 0.7, 0.6]}}}, "in_rev-vdW-DF2": {"apart": {"SiHN(CH3)2*": "N to 1 Sc; Si to 3 Sc and 1 Si; H to 1 Sc", "N(CH3)2*": "N to 2 Sc", "SiH*": "Si to 4 Sc and 1 Si"}, "along_the_path": {"before": {"eV_against_the_top_on_the_structures_mesh": -0.31, "parting_N5–Si10_Å": 1.92, "bonded": "N to 1 Sc; Si to 4 Sc and 1 Si; H to 1 Sc"}, "top": {"eV_against_the_top_on_the_structures_mesh": 0.0, "parting_N5–Si10_Å": 2.56, "bonded": "N to 1 Sc; Si to 4 Sc and 1 Si; H to 1 Sc"}, "after": {"eV_against_the_top_on_the_structures_mesh": -0.69, "parting_N5–Si10_Å": 4.29, "bonded": "N to 2 Sc; Si to 4 Sc and 1 Si"}}, "at_the_top": {"bonds_to_the_slab_Å": {"N5–Sc(s)": [2.12], "Si10–Si(s)": [2.3], "Si10–Sc(s)": [3.0, 3.01, 3.02, 3.06], "H11–Sc(s)": [2.11]}, "own_bonds_Å": {"C1–N5": 1.46, "N5–C6": 1.46, "Si10–H11": 1.59}, "bader_charge_e": -1.06, "bader_charges_e": {"C1": 0.33, "N5": -1.13, "C6": 0.32, "Si10": 0.2}, "work_function_eV": {"clean": 2.93, "with_it": 3.32}, "d_band_centre_of_the_bonded_atoms_when_clean_eV": 1.38, "largest_move_of_a_slab_atom_Å": 0.29, "wavenumbers_cm-1": "177i 54 82 109 135 173 208 215 240 283 319 468 503 912 933 1028 1059 1101 1124 1205 1375 1395 1415 1428 1431 1445 1551 2838 2849 2871 2879 2980 2982", "structure_Å": "C1 0.00 0.00 3.14; H2 -1.04 -0.20 3.49; H3 0.64 0.07 4.04; H4 0.32 -0.87 2.55; N5 0.06 1.21 2.34; C6 -0.25 2.37 3.17; H7 -0.16 3.30 2.59; H8 -1.28 2.31 3.57; H9 0.44 2.44 4.04; Si10 2.50 1.34 1.60; H11 2.10 2.86 1.86; Sc(s) -0.16 1.33 0.23; Si(s) 2.45 1.40 -0.70; Sc(s) 5.10 1.39 0.07; Sc(s) 2.67 -1.25 0.07; Sc(s) 2.28 3.98 0.08"}}, "run_times": ["a search for a fragment's poses with the learned potential PET-MAD (75 atoms): 431 s on 16 vCPUs (AMD EPYC).", "a search for a step's saddles with the learned potential PET-MAD (75 atoms): 922 s on 16 vCPUs (Intel Xeon).", "rev-vdW-DF2 search for a saddle and its ends in our DFT code, with the learned potential PET-MAD choosing the steps (75 atoms): 452 s on 16 vCPUs (AMD EPYC).", "rev-vdW-DF2 relaxation of a slab in our DFT code (64 atoms): 66 s on 16 vCPUs (Intel Xeon).", "rev-vdW-DF2 single point on a slab in our DFT code, with a search for lower electronic states, 3 runs (64 to 75 atoms): 26 to 449 s each on 16 vCPUs (AMD EPYC, Intel Xeon).", "r²SCAN+rVV10 single point on a slab in our DFT code, with a search for lower electronic states, 2 runs (64 to 75 atoms): 99 to 102 s each on 16 vCPUs (AMD EPYC).", "optB88-vdW single point on a slab in our DFT code, with a search for lower electronic states, 2 runs (64 to 75 atoms): 34 to 62 s each on 16 vCPUs (AMD EPYC, Intel Xeon).", "RPBE single point on a slab in our DFT code, with a search for lower electronic states, 2 runs (64 to 75 atoms): 33 to 48 s each on 16 vCPUs (AMD EPYC, Intel Xeon).", "searches for saddles and their ends with a learned potential, and not DFT (75 atoms): 20 s on one shared H100.", "rev-vdW-DF2 force constants of an adsorbate by finite differences in our DFT code, 2 runs (75 atoms): 395 to 544 s each on 16 vCPUs (AMD EPYC)."]}